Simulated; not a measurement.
{"formula": "GeBr2", "space_group": "Cmce", "property": "orbital make-up of the electronic states", "method": {"name": "r²SCAN+rVV10, with Löwdin's projections of the states", "program": "our DFT code", "known_error": "In our tests on 61 crystals, our DFT code and VASP agreed within 0.05 eV on a centre and 1 point on a share nine times in ten, but another choice of orbitals often changes a share by 10 to 60% of itself, and typically moves a centre by 0.1 eV, or by 0.3 for an early metal's d and 0.7 for a metal's p."}, "notes": ["Our DFT code projects the states on free atoms' orbitals, made orthogonal by Löwdin's method, and our own script averages over energy, so counts and shares are approximate.", "A shell's centre is the mean energy of the middle 80% of its filled states, over all its element's atoms, and its marks are the means around their 10% and 90% points. Its count includes its share of the bonds, so a formally empty shell has one too.", "Energies are from the valence-band top, and states are counted down to −17 eV. A shell may have gaps between its marks, so its centre is a mean and needn't be a level. Weight in a distant band can pull a mark far out, and the centre too.", "The shares of the highest filled and the lowest empty state are means over any states that are degenerate with them. Those within 0.3 eV can differ, since a flatter band nearby can outweigh that state.", "The rest of the states lies in shells that aren't named, such as most elements' outer s, or in no orbital, as between the atoms.", "These states are calculated without spin–orbit coupling, which would split Br 4p.", "The remaining notes are on the crystal's structure and ground state.", "The gap of a halide in r²SCAN+rVV10 is typically 25 to 35% too narrow, by our tests."], "structure": {"cell": {"a": 4.007, "b": 6.86, "c": 12.919}, "sites": [["Ge", "4a", 0, 0, 0], ["Br", "8f", 0, 0.1653, 0.3749]], "relaxed_in": "r²SCAN+rVV10", "starting_structure": "a guess, made by putting other elements into another crystal's structure, and relaxing or resizing it with learned potentials"}, "values": {"filled_shells": {"Ge 4s": {"electrons_per_atom": 2.0, "centre_eV": -6.17, "lower_mark_eV": -8.7, "upper_mark_eV": -0.4}, "Ge 4p": {"electrons_per_atom": 1.6, "centre_eV": null, "lower_mark_eV": null, "upper_mark_eV": -2.4}, "Br 4p": {"electrons_per_atom": 5.2, "centre_eV": -2.43, "lower_mark_eV": -4.7, "upper_mark_eV": -0.8}}, "shares_within_0.3_eV_of_the_valence_band_top_percent": {"Br 4p": 74, "Ge 4s": 24, "Ge 4p": 1, "the rest": 1}, "shares_within_0.3_eV_of_the_conduction_band_bottom_percent": {"Ge 4p": 79, "Br 4p": 7, "the rest": 15}, "shares_of_the_highest_filled_state_percent": {"Br 4p": 73, "Ge 4s": 25, "Ge 4p": 1, "the rest": 1}, "shares_of_the_lowest_empty_state_percent": {"Ge 4p": 82, "Br 4p": 2, "the rest": 17}}, "ground_state": {"method": "r²SCAN+rVV10", "program": "our DFT code", "energy_above_hull_meV_per_atom": 20, "magnetic_order": "none"}, "notes_on_the_results": {"notes": ["Part of Ge 4p lies far down, among the s bands, which pull its lower mark down to −14.1 eV, and can pull its centre too, which comes out at −4.42 eV, so neither is given as a value.", "The remaining notes are on the crystal's structure and ground state.", "The crystal lies 20 meV per atom above another structure of this formula, one from the Materials Project in space group P2_1/c, whose strongest bonds, judged by their lengths, form chains."]}, "run_times": {"this_property": ["Our DFT code, r²SCAN+rVV10 single point with density of states (6 atoms, 147 k-points, 1,280-point k-mesh for the density of states): 12 s on 16 vCPUs (Intel Xeon)."]}}